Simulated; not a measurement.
{"formula": "Ba2InAl", "space_group": "Amm2", "property": "plasma frequency and Fermi velocity", "method": {"name": "r²SCAN", "program": "The DFT code and BoltzTraP2 26.3.1", "known_error": "In our tests on 28 metals, its plasma frequencies missed the measured ones by 13% in the median and were mostly too high, most of all in the magnets Fe and FeSn, at 1.7 and 2.6 times the measured."}, "notes": ["BoltzTraP2 interpolated the bands from 333 irreducible k-points. The sums over the Fermi surface are at 300 K, without spin–orbit coupling. The plasma frequency is Drude's, unscreened. All electrons are taken to have one mean free path λ, which isn't calculated. Correlations that make electrons heavier are left out."], "values": {"plasma_frequency_eV": 1.5, "rms_fermi_velocity_1e5_m_per_s": 1.91, "resistivity_times_mean_free_path_1e-16_ohm_m2": 45.6, "lowest_plasma_frequency_eV": 1.14, "highest_plasma_frequency_eV": 1.84, "resistivity_times_mean_free_path_along_best_axis_1e-16_ohm_m2": 31.9, "resistivity_times_mean_free_path_along_worst_axis_1e-16_ohm_m2": 73.1}, "structure": {"cell": {"a": 8.049, "b": 5.38, "c": 14.383}, "sites": [["Ba", "2a", 0, 0, 0], ["Ba", "2a", 0, 0, 0.2907], ["Ba", "2b", 0.5, 0, 0.1423], ["Ba", "2b", 0.5, 0, 0.4339], ["In", "4c", 0.3188, 0, 0.8004], ["Al", "4c", 0.164, 0, 0.6305]], "relaxed_in": "r²SCAN", "starting_structure": "a calculated one from the Alexandria database"}, "ground_state": {"method": "r²SCAN", "program": "dft", "energy_above_hull_meV_per_atom": 94, "magnetic_order": "none"}, "notes_on_the_results": {"notes": ["The plasma frequency is 1.84 eV along a, 1.43 along c and 1.14 along b, with a root mean square of 1.50. On their own k-mesh, these sums have 0.92 states per eV and atom at the Fermi level.", "The resistivity times λ is 31.9 × 10⁻¹⁶ Ω m² along a, 48.1 along c and 73.1 along b, with a harmonic mean of 45.6."]}, "run_times": {"this_property": ["r²SCAN single point with band energies (8 atoms, 160 k-points, bands at 56 k-points): 34 s on 4 vCPUs (Intel Xeon).", "r²SCAN single point with band energies, 4 runs (8 atoms, 160 k-points): from 18 s (bands at 333 k-points) to 38 s (bands at 320 k-points) on 16 vCPUs (Intel Xeon), summing to 1.7 min.", "BoltzTraP2, band interpolation and Boltzmann transport, 3 runs (8 atoms): from 3 s (5 bands, 56 irreducible k-points) to 4 s (6 bands, 333 irreducible k-points) on 4 vCPUs (AMD EPYC), summing to 10 s.", "Together these used 30 vCPU-minutes."]}}